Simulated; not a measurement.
{"formula": "AcCd5", "space_group": "P6/mmm", "property": "electric field gradients and quadrupole couplings", "method": {"name": "r²SCAN", "program": "dft", "known_error": "In our tests on 74 crystals, 83 quadrupole couplings of various elements lay typically 10% from the measured ones, and within 25% four times in five, though small ones can be far off."}, "notes": ["The gradients are for atoms at rest. Vzz is the tensor's principal value of largest size. A site's number counts its element's sites in the structure's order.", "We haven't compared a gradient at Ac with measurement, so the known error doesn't cover it.", "The values leave out spin–orbit coupling."], "values": {"sites": {"Ac": {"Vzz_1e21_V_per_m2": 1.96, "asymmetry": 0.0, "Vzz_axis": "along c"}, "Cd1": {"Vzz_1e21_V_per_m2": -5.09, "asymmetry": 0.0}, "Cd2": {"Vzz_1e21_V_per_m2": 2.43, "asymmetry": 0.33}}}, "structure": {"cell": {"a": 6.05, "c": 4.764}, "sites": [["Ac", "1a", 0, 0, 0], ["Cd", "2c", "1/3", "2/3", 0], ["Cd", "3g", 0.5, 0, 0.5]], "relaxed_in": "r²SCAN", "starting_structure": "a calculated one from the Open Quantum Materials Database"}, "ground_state": {"method": "r²SCAN", "program": "dft", "energy_above_hull_meV_per_atom": 12, "magnetic_order": "none"}, "notes_on_the_results": {"notes": ["At Cd1 and Cd2, a coarser mesh of k-points may change the gradient by up to a quarter, or by 0.04 × 10²¹ V/m² where it is small.", "The remaining notes are on the crystal's structure and ground state.", "The crystal's relaxation began in space group P-62m with 6 atoms in the primitive cell, and ended within 0.03 Å of the higher symmetry of space group P6/mmm."]}, "run_times": {"this_property": ["r²SCAN single point with electric field gradients (6 atoms, 3,332 k-points): 24 s on 16 vCPUs (Intel Xeon).", "r²SCAN single point with electric field gradients (6 atoms, 1,694 k-points): 26 s on 4 vCPUs (AMD EPYC).", "Together these used 8.1 vCPU-minutes."]}}